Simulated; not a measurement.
{"formula": "C2H16N4O18P2U2", "space_group": "P-1", "property": "orbital make-up of the electronic states", "method": {"name": "r²SCAN+rVV10, with Löwdin's projections of the states", "program": "our DFT code", "known_error": "In our tests on 61 crystals, our DFT code and VASP agreed within 0.05 eV on a centre and 1 point on a share nine times in ten, but another choice of orbitals often changes a share by 10 to 60% of itself, and typically moves a centre by 0.1 eV, or by 0.3 for an early metal's d and 0.7 for a metal's p."}, "notes": ["Our DFT code projects the states on free atoms' orbitals, made orthogonal by Löwdin's method, and our own script averages over energy, so counts and shares are approximate.", "A shell's centre is the mean energy of the middle 80% of its filled states, over all its element's atoms, and its marks are the means around their 10% and 90% points. Its count includes its share of the bonds, so a formally empty shell has one too.", "What a shell has below the lowest energy that is counted, as in the 2s bands of N, O and F, is left out, so its count can be short.", "Energies are from the valence-band top, and states are counted down to −12 eV. A shell may have gaps between its marks, so its centre is a mean and needn't be a level. Weight in a distant band can pull a mark far out, and the centre too.", "In reality the 5f states of U are much changed by spin–orbit coupling and by correlation, which are left out, so their figures are only a rough guide.", "The shares of the highest filled and the lowest empty state are means over any states that are degenerate with them. Those within 0.3 eV can differ, since a flatter band nearby can outweigh that state.", "The rest of the states lies in shells that aren't named, such as most elements' outer s, or in no orbital, as between the atoms. Most metals' empty p shells aren't projected on, so their neighbours' counts and shares take in part of that weight.", "The d shell of U is wide enough to take in part of the neighbours' states, so its weight in the filled states can be too high.", "The remaining notes are on the crystal's structure and ground state.", "Where empty 5f levels set the gap, that in r²SCAN+rVV10 can be far narrower than a hybrid functional's, and we haven't tested it against measurement.", "With spin–orbit coupling a gap in r²SCAN+rVV10 is usually too narrow, so it needn't be nearer the real one than the gap without."], "structure": {"cell": {"a": 7.045, "b": 7.419, "c": 9.504, "alpha": 108.5, "beta": 99.3, "gamma": 102.04}, "sites": [["N", "2i", 0.0135, 0.2882, 0.1984], ["N", "2i", 0.3687, 0.2294, 0.9435], ["H", "2i", 0.2831, 0.2146, 1.0184], ["H", "2i", 0.2792, 0.2238, 0.8442], ["H", "2i", 0.3438, 0.4106, 0.5367], ["H", "2i", 0.3378, 0.6069, 0.0303], ["H", "2i", 0.4114, 0.0889, 0.2516], ["H", "2i", 0.3715, 0.8116, 0.7403], ["H", "2i", 0.4249, 0.1072, 0.9123], ["H", "2i", 0.4267, 0.556, 0.8629], ["U", "2i", 0.1491, 0.7256, 0.3252], ["C", "2i", 0.4664, 0.5838, 0.9847], ["P", "2i", 0.3227, 0.2347, 0.5663], ["O", "2i", 0.0421, 0.8902, 0.851], ["O", "2i", 0.0928, 0.7213, 0.134], ["O", "2i", 0.1021, 0.6045, 0.7618], ["O", "2i", 0.158, 0.2204, 0.6532], ["O", "2i", 0.1944, 0.3843, 0.2154], ["O", "2i", 0.1995, 0.7244, 0.5151], ["O", "2i", 0.2674, 0.0668, 0.4109], ["O", "2i", 0.481, 0.7509, 0.33], ["O", "2i", 0.5026, 0.1064, 0.1875]], "relaxed_in": "r²SCAN+rVV10", "starting_structure": "a measured one from the Crystallography Open Database"}, "values": {"filled_shells": {"N 2p": {"electrons_per_atom": 2.9, "centre_eV": -6.76, "lower_mark_eV": -8.0, "upper_mark_eV": -3.7}, "H 1s": {"electrons_per_atom": 0.6, "centre_eV": -5.09, "lower_mark_eV": -8.4, "upper_mark_eV": -1.4}, "U 6d": {"electrons_per_atom": 1.7, "centre_eV": -3.13, "lower_mark_eV": -6.6, "upper_mark_eV": -1.6}, "U 5f": {"electrons_per_atom": 2.6, "centre_eV": -1.36, "lower_mark_eV": -3.7, "upper_mark_eV": -0.2}, "C 2p": {"electrons_per_atom": 2.9, "centre_eV": -4.26, "lower_mark_eV": -7.8, "upper_mark_eV": -1.8}, "P 3p": {"electrons_per_atom": 1.4, "centre_eV": -4.98, "lower_mark_eV": -6.9, "upper_mark_eV": -3.0}, "O 2p": {"electrons_per_atom": 4.6, "centre_eV": -2.41, "lower_mark_eV": -6.8, "upper_mark_eV": -0.5}}, "shares_within_0.3_eV_of_the_valence_band_top_percent": {"O 2p": 78, "U 5f": 15, "H 1s": 1, "U 6d": 1, "the rest": 5}, "shares_within_0.3_eV_of_the_conduction_band_bottom_percent": {"U 5f": 95, "O 2p": 3, "the rest": 1}, "shares_of_the_highest_filled_state_percent": {"O 2p": 84, "U 5f": 11, "H 1s": 1, "the rest": 4}, "shares_of_the_lowest_empty_state_percent": {"U 5f": 98, "O 2p": 1}}, "ground_state": {"method": "r²SCAN+rVV10", "program": "our DFT code", "energy_above_hull_meV_per_atom": 290, "magnetic_order": "none"}, "notes_on_the_results": {"notes": ["The remaining notes are on the crystal's structure and ground state.", "Its volume ends 5% smaller than in the measured structure from which it began. The calculation leaves out thermal and zero-point expansion."]}, "run_times": {"this_property": ["Our DFT code, r²SCAN+rVV10 single point with density of states (44 atoms, 48 k-points, 504-point k-mesh for the density of states): 3.0 min on 16 vCPUs (AMD EPYC)."]}}